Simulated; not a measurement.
{"material": "amorphous SiO₂/largely crystalline HfO₂ with an oxide layer of Ba", "family": "dipole layers between amorphous silica and largely crystalline hafnia", "design": {"dopant": "Ba", "codopant": null, "share": 50}, "added_cations_1e14_per_cm2": {"Ba": 7.26}, "method": "Learned potentials made this structure. NEP89 quenched the two films, and PET-MAD relaxed them, and then, with every mass set to 25 u, melted the middle of the stack at 5000 K, held it at 3200 K for 4.5 ps, cooled it to 1400 K in 9 ps and then to 100 K, and relaxed it. r²SCAN at 500 eV (PAW, Γ point, dipole correction) then relaxed it for up to 12 steps, towards 0.12 eV/Å. Atoms tagged 0 stayed where the potentials put them, and those tagged 2 moved as one body. The undoped stacks' and crystalline oxides' values were calculated beforehand in the DFT code, with the same PAW files. A threshold shift is the vacuum step of a blank, which is the same stack with a layer of HfO₂, less this stack's.", "check_against_measurements": "This method missed its check: for six elements, differences between mean shifts were 0.32 V off, where 0.25 was allowed and predicting no change gives 0.44. That supports a large change's direction, and not its size. The other quantities are unchecked. No measured shift was compared for Ba.", "limits": "There is no silicon channel, gate metal or fixed charge, and the layer was put at the interface by hand. The potentials have no explicit long-range electrostatics. PET-MAD's energies favour large dipoles more than r²SCAN's do, so it probably exaggerates differences between layers. The slab's free faces can set its gap. The melt's height is fixed by an assumed volume for each oxide, which the added thickness mostly repeats.", "note": "This is one small glass. Its step scatters from glass to glass by 0.6 to 1.2 V, depending on the layer, so only the mean of many is a prediction. A state's shares are as the DFT code divides it among the atoms, and another division would give other shares.", "zero_of_the_shifts": "The blank only adds HfO₂ to HfO₂, which should shift nothing, yet its vacuum step lies 0.26 ± 0.05 V from that of the stack with no layer, for an unknown cause. So the zero of these shifts is unsure by about that much, and those from the blank were mostly more negative than the measured ones.", "threshold_shift_of_all_cells_V": {"mean": -1.329, "standard_error": 0.079, "cells": 126, "mean_from_the_stack_with_no_layer": -1.066}, "r2SCAN": {"vacuum_step_hafnia_less_silica_eV": -0.462, "slab_gap_eV": 3.962, "highest_filled_state_shares": {"O": 0.94, "Si": 0.01, "Hf": 0.01, "Ba": 0.05}, "lowest_empty_state_shares": {"O": 0.44, "Si": 0.02, "Hf": 0.52, "Ba": 0.01}, "threshold_shift_V": -0.514, "largest_force_left_eV_per_angstrom": 0.097, "dopants": {"Ba": {"effective_coordination_number": 6.01, "oxygen_bond_angstrom": 2.705, "share_of_its_oxygens_on_Si": 0.44, "share_of_its_oxygens_on_Hf": 0.65}}, "Si_O_Si_bridges": 43, "oxygens_on_one_Si": 10, "O_O_bonds": 0}, "structure_from_the_learned_potentials": {"cell_angstrom": [10.5, 10.5, 30.0], "elements": "O O O O O O Si O Si Si Si O O O O O Si Si Si O O O O O O Si Si Si O O O Si O O O O Si O O O O Si O O O O Si Si O O Si Si O O Si O O O O O Si Si Si Si O O O Si O O O Si O O Hf O O Hf O Hf O O O Hf O Hf O O O O Hf O Hf Hf Hf Hf O O O O O O Hf O O O Hf O Hf O O O O Hf O O Hf Hf O O O Hf O O Hf O Hf O O O Hf Hf O O O Hf Hf O O O O Hf O O O Ba O Ba Ba Ba Ba Ba O O O O O Ba Ba O", "tags": "1011100110110100010100100110001000010111100100001000111100111110010101012111221222212211122121112112112221111211222212122112211221112212211122211111111111111111", "positions_angstrom": [[7.762, 2.689, 9.872], [5.072, 6.774, 6.581], [5.083, 6.574, 10.163], [6.872, 4.096, 11.904], [1.037, 9.212, 12.722], [7.881, 7.636, 6.244], [1.552, 8.604, 6.586], [7.104, 7.964, 10.895], [4.325, 5.2, 9.788], [4.148, 9.952, 6.419], [7.808, 9.397, 11.199], [3.149, 5.036, 10.888], [2.979, 3.093, 6.488], [7.657, 4.503, 14.381], [3.766, 5.393, 8.311], [9.77, 1.144, 8.676], [4.413, 2.364, 6.72], [2.54, 8.662, 13.005], [8.202, 1.289, 9.08], [7.364, 5.488, 9.706], [1.189, 4.68, 8.07], [5.832, 3.13, 6.412], [3.618, 9.78, 12.541], [2.469, 7.542, 7.451], [9.342, 5.638, 5.523], [0.215, 6.884, 17.285], [3.807, 0.877, 12.052], [9.357, 4.074, 5.97], [6.7, 7.83, 8.436], [0.802, 9.751, 7.45], [1.229, 6.619, 9.89], [0.252, 5.694, 8.931], [4.373, 0.968, 5.872], [9.897, 6.681, 7.931], [2.63, 5.498, 5.988], [8.838, 5.92, 12.252], [3.447, 0.871, 8.873], [9.351, 8.906, 11.394], [0.74, 10.042, 10.148], [5.318, 3.93, 9.9], [0.834, 5.412, 17.176], [7.42, 2.819, 6.692], [1.883, 1.278, 8.69], [9.411, 3.652, 12.466], [0.444, 3.66, 5.882], [4.423, 2.023, 8.308], [1.805, 4.212, 6.613], [0.62, 0.262, 8.689], [3.827, 0.709, 10.42], [3.784, 10.035, 8.012], [9.432, 7.019, 6.391], [6.34, 7.835, 6.858], [5.186, 1.404, 12.715], [9.972, 4.803, 10.055], [6.607, 6.95, 9.781], [0.98, 5.406, 12.203], [8.34, 2.939, 5.284], [7.462, 1.465, 7.625], [2.744, 7.354, 12.04], [2.634, 1.799, 12.628], [8.068, 4.593, 12.889], [10.05, 4.925, 11.663], [2.038, 6.185, 11.231], [3.541, 6.37, 7.036], [8.438, 3.956, 7.368], [7.715, 0.029, 9.99], [2.795, 9.296, 5.714], [6.899, 4.004, 10.256], [5.598, 9.187, 6.294], [10.008, 0.777, 12.358], [0.24, 7.899, 5.847], [0.065, 9.988, 11.64], [7.793, 3.094, 22.698], [4.452, 6.782, 19.094], [3.144, 6.625, 20.526], [9.214, 4.934, 20.947], [7.792, 10.095, 22.699], [3.954, 1.34, 23.195], [3.954, 4.801, 21.101], [1.289, 6.59, 24.29], [7.836, 1.342, 24.656], [10.321, 6.592, 22.897], [10.32, 3.091, 22.899], [7.788, 0.7, 17.108], [2.584, 4.84, 24.667], [1.289, 3.09, 24.291], [9.326, 8.2, 21.113], [7.657, 9.289, 16.23], [8.925, 1.302, 21.1], [7.836, 4.842, 24.654], [6.543, 3.089, 24.285], [4.986, 8.446, 17.042], [9.206, 4.841, 23.183], [2.495, 3.31, 20.432], [2.765, 4.649, 16.859], [5.214, 8.892, 19.026], [0.143, 1.34, 24.711], [0.672, 2.816, 19.854], [7.004, 8.049, 19.404], [5.397, 1.339, 24.716], [9.784, 6.907, 18.701], [3.264, 9.669, 18.687], [1.289, 10.089, 24.291], [0.142, 4.841, 24.713], [2.543, 6.593, 22.709], [5.959, 7.059, 14.656], [9.314, 3.004, 20.21], [1.536, 5.321, 20.335], [2.448, 9.982, 20.5], [10.319, 10.09, 22.9], [8.896, 9.83, 18.42], [0.627, 10.446, 20.082], [5.067, 10.09, 22.904], [6.543, 6.589, 24.284], [2.584, 1.343, 24.668], [5.396, 8.339, 24.716], [0.004, 6.607, 20.568], [9.206, 1.34, 23.183], [8.299, 2.648, 18.595], [2.541, 3.094, 22.708], [7.794, 6.594, 22.698], [5.35, 6.407, 16.341], [2.285, 3.414, 15.47], [2.584, 8.342, 24.665], [3.956, 8.34, 23.194], [6.354, 1.306, 15.93], [8.094, 7.984, 17.677], [5.396, 4.84, 24.716], [7.835, 8.341, 24.653], [2.752, 8.332, 14.544], [9.287, 10.009, 20.302], [2.915, 8.69, 16.624], [0.142, 8.339, 24.713], [5.067, 3.09, 22.904], [4.744, 4.48, 16.244], [6.543, 10.089, 24.285], [9.207, 8.34, 23.183], [1.54, 7.924, 20.459], [3.261, 1.387, 20.791], [6.146, 0.08, 18.57], [5.068, 6.589, 22.902], [3.954, 4.84, 23.195], [2.541, 10.096, 22.709], [7.067, 6.233, 17.413], [3.115, 3.635, 18.584], [5.374, 9.732, 14.568], [4.032, 8.52, 21.028], [6.558, 5.685, 20.289], [8.376, 7.81, 14.042], [8.894, 4.162, 16.582], [7.803, 1.593, 13.524], [4.34, 1.587, 17.499], [3.023, 0.04, 15.987], [1.128, 8.187, 17.302], [9.141, 1.542, 15.924], [3.265, 6.58, 16.466], [9.47, 7.083, 16.266], [1.094, 1.237, 14.626], [4.187, 3.683, 13.625], [7.253, 9.81, 12.63]]}, "structure_after_r2SCAN": {"cell_angstrom": [10.5, 10.5, 30.0], "elements": "O O O O O O Si O Si Si Si O O O O O Si Si Si O O O O O O Si Si Si O O O Si O O O O Si O O O O Si O O O O Si Si O O Si Si O O Si O O O O O Si Si Si Si O O O Si O O O Si O O Hf O O Hf O Hf O O O Hf O Hf O O O O Hf O Hf Hf Hf Hf O O O O O O Hf O O O Hf O Hf O O O O Hf O O Hf Hf O O O Hf O O Hf O Hf O O O Hf Hf O O O Hf Hf O O O O Hf O O O Ba O Ba Ba Ba Ba Ba O O O O O Ba Ba O", "tags": "1011100110110100010100100110001000010111100100001000111100111110010101012111221222212211122121112112112221111211222212122112211221112212211122211111111111111111", "positions_angstrom": [[7.766, 2.696, 9.853], [5.072, 6.774, 6.581], [5.088, 6.572, 10.163], [6.885, 4.103, 11.881], [1.011, 9.229, 12.707], [7.881, 7.636, 6.244], [1.552, 8.604, 6.586], [7.091, 7.971, 10.895], [4.326, 5.201, 9.79], [4.148, 9.952, 6.419], [7.801, 9.404, 11.182], [3.144, 5.054, 10.885], [2.979, 3.093, 6.488], [7.644, 4.522, 14.355], [3.766, 5.393, 8.311], [9.77, 1.144, 8.676], [4.413, 2.364, 6.72], [2.523, 8.696, 12.973], [8.202, 1.289, 9.08], [7.367, 5.492, 9.683], [1.189, 4.68, 8.07], [5.832, 3.13, 6.412], [3.579, 9.838, 12.528], [2.469, 7.542, 7.451], [9.342, 5.638, 5.523], [0.201, 6.931, 17.2], [3.799, 0.923, 12.03], [9.357, 4.074, 5.97], [6.7, 7.83, 8.436], [0.802, 9.751, 7.45], [1.234, 6.628, 9.864], [0.252, 5.694, 8.931], [4.373, 0.968, 5.872], [9.897, 6.681, 7.931], [2.63, 5.498, 5.988], [8.826, 5.941, 12.218], [3.447, 0.871, 8.873], [9.339, 8.89, 11.36], [0.738, 10.017, 10.127], [5.321, 3.931, 9.884], [0.826, 5.462, 17.092], [7.42, 2.819, 6.692], [1.883, 1.278, 8.69], [9.425, 3.678, 12.468], [0.444, 3.66, 5.882], [4.423, 2.023, 8.308], [1.805, 4.212, 6.613], [0.62, 0.262, 8.689], [3.842, 0.703, 10.406], [3.784, 10.035, 8.012], [9.432, 7.019, 6.391], [6.34, 7.835, 6.858], [5.179, 1.44, 12.691], [9.975, 4.808, 10.052], [6.61, 6.951, 9.784], [0.973, 5.457, 12.194], [8.34, 2.939, 5.284], [7.462, 1.465, 7.625], [2.742, 7.411, 11.978], [2.629, 1.872, 12.557], [8.068, 4.616, 12.871], [10.052, 4.95, 11.658], [2.04, 6.215, 11.212], [3.541, 6.37, 7.036], [8.438, 3.956, 7.368], [7.71, 0.018, 9.959], [2.795, 9.296, 5.714], [6.9, 4.01, 10.238], [5.598, 9.187, 6.294], [9.971, 0.78, 12.29], [0.24, 7.899, 5.847], [0.044, 9.98, 11.61], [7.771, 3.132, 22.591], [4.458, 6.826, 19.006], [3.129, 6.655, 20.423], [9.199, 4.98, 20.843], [7.77, 10.133, 22.592], [3.932, 1.379, 23.089], [3.941, 4.836, 20.995], [1.266, 6.628, 24.184], [7.814, 1.381, 24.549], [10.298, 6.63, 22.79], [10.298, 3.129, 22.792], [7.79, 0.76, 17.046], [2.561, 4.878, 24.56], [1.267, 3.128, 24.184], [9.316, 8.237, 21.01], [7.669, 9.346, 16.138], [8.925, 1.341, 21.002], [7.814, 4.88, 24.547], [6.521, 3.127, 24.178], [4.986, 8.489, 16.98], [9.184, 4.879, 23.076], [2.471, 3.348, 20.336], [2.752, 4.689, 16.781], [5.207, 8.944, 18.966], [0.12, 1.378, 24.604], [0.641, 2.853, 19.778], [7.004, 8.114, 19.325], [5.374, 1.377, 24.61], [9.776, 6.96, 18.612], [3.249, 9.71, 18.592], [1.267, 10.127, 24.184], [0.12, 4.879, 24.606], [2.52, 6.632, 22.602], [5.954, 7.073, 14.62], [9.286, 3.044, 20.13], [1.519, 5.356, 20.239], [2.413, 10.017, 20.4], [10.297, 10.128, 22.793], [8.889, 9.875, 18.326], [0.589, 10.457, 19.987], [5.045, 10.128, 22.797], [6.521, 6.627, 24.178], [2.561, 1.381, 24.561], [5.374, 8.377, 24.609], [-0.008, 6.648, 20.481], [9.184, 1.378, 23.077], [8.281, 2.676, 18.51], [2.519, 3.133, 22.601], [7.772, 6.632, 22.591], [5.338, 6.444, 16.309], [2.27, 3.46, 15.388], [2.562, 8.38, 24.558], [3.933, 8.378, 23.087], [6.346, 1.354, 15.87], [8.089, 8.034, 17.591], [5.374, 4.878, 24.609], [7.813, 8.38, 24.546], [2.752, 8.326, 14.496], [9.241, 10.044, 20.214], [2.905, 8.734, 16.571], [0.12, 8.377, 24.606], [5.045, 3.128, 22.797], [4.729, 4.518, 16.182], [6.521, 10.127, 24.179], [9.185, 8.378, 23.076], [1.529, 7.961, 20.363], [3.232, 1.42, 20.683], [6.144, 0.133, 18.509], [5.045, 6.627, 22.795], [3.932, 4.878, 23.088], [2.519, 10.134, 22.602], [7.068, 6.27, 17.368], [3.089, 3.663, 18.494], [5.358, 9.755, 14.534], [4.019, 8.561, 20.922], [6.56, 5.736, 20.19], [8.364, 7.848, 13.986], [8.914, 4.212, 16.531], [7.776, 1.625, 13.513], [4.315, 1.62, 17.438], [3.028, 0.07, 15.885], [1.095, 8.244, 17.2], [9.134, 1.608, 15.856], [3.251, 6.628, 16.432], [9.455, 7.108, 16.177], [1.079, 1.298, 14.557], [4.207, 3.728, 13.608], [7.248, 9.84, 12.602]]}, "run_times": ["melt and quench of 2 cells with the learned potential PET-MAD, 64 runs (160 atoms): 2,282 to 7,462 s each on 4 vCPUs (AMD EPYC, Intel Xeon).", "r²SCAN relaxation, 126 runs (160 atoms): 100 to 864 s each on 16 vCPUs (AMD EPYC, Intel Xeon).", "HSE06 single point, 4 runs (160 atoms): 441 to 710 s each on 16 vCPUs (AMD EPYC, Intel Xeon)."]}